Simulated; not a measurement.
{"formula": "RhPdAl2", "space_group": "P4/mmm", "property": "Bader charges", "method": {"name": "r²SCAN, with Bader's analysis of the density", "program": "our DFT code", "known_error": "In our tests on over 100 crystals, our DFT code's and VASP's mean charges of an element differed by 0.01 e in the median, and by about 0.3 e at most, in perchlorates, where our DFT code's match a calculation with all the electrons."}, "notes": ["A Bader charge is not an oxidation state: in a salt it's usually smaller, and in an alloy it also counts how the atoms share the space.", "Our own script averages the atoms' charges, and gives any maximum of the density on a bond between two like atoms of a non-metal or metalloid to those atoms.", "Electrons between the atoms, as in an electride, count as an atom's unless the density has a maximum there."], "values": {"mean_charges_e": {"Rh": -2.16, "Pd": -1.76, "Al": 1.96}, "mean_basin_volumes_Å3": {"Rh": 22.5, "Pd": 20.9, "Al": 5.8}}, "structure": {"cell": {"a": 4.316, "c": 2.947}, "sites": [["Rh", "1a", 0, 0, 0], ["Pd", "1c", 0.5, 0.5, 0], ["Al", "2e", 0, 0.5, 0.5]], "relaxed_in": "r²SCAN", "starting_structure": "a calculated one from the Alexandria database"}, "ground_state": {"method": "r²SCAN", "program": "our DFT code", "energy_above_hull_meV_per_atom": 55, "magnetic_order": "none"}, "run_times": {"this_property": ["Our DFT code, r²SCAN single point with Bader charges (4 atoms, 3,630 k-points): 20 s on 4 vCPUs (Intel Xeon)."]}}